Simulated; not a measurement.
{"material": "amorphous Zr₀.₇Nb₀.₃O₂.₁₅ on 4H-SiC", "family": "amorphous insulators on GaN and silicon carbide", "design": {"channel": "4H-SiC", "host": "Zr", "guest": "Nb", "share": 0.3, "nitrogen": 0}, "what": "one periodic stack of amorphous Zr₀.₇Nb₀.₃O₂.₁₅ and 4H-SiC(0001), with two interfaces", "formula": "Nb8Zr19C120H24O70Si120", "method": "Quenched from the melt with the learned potential PET-MAD, and partly relaxed in r²SCAN with the channel's inner planes held. The barriers use this stack's line-up, HSE06 edges for the channel, and dielectric-dependent PBE0 edges for the vibrating glass. The channel is two mirrored halves, whose backs are capped with hydrogen and face each other across a gap.", "check_against_measurements": {"summary": "Barriers for holes were compared with 18 photoemission values from three groups, mostly of simple oxides on GaN. A change of insulator within one group's values was 0.63 eV off, against 1.03 eV for predicting no change, but among the metal oxides alone it was hardly better than predicting no change. Barriers for electrons failed the same check (1.6 eV off, no better than no change), and oxynitrides, the interface's own dipole and the other properties are unchecked.", "properties": {"barrier for holes": {"bar": "missed, with an error in a change of 0.63 eV, where 0.5 was allowed and predicting no change gives 1.03", "least_change_taken_as_resolved": "0.65 eV"}}, "failed": {"barrier for electrons": "an error in a change of 1.63 eV, against a bar of 0.50 and 1.60 for predicting no change"}}, "known_limit": "Against 12 measured cases on GaN and SiC, ten of this method's conduction edges were within about 0.8 eV, as often high as low. MgO's was about 3 eV too low, and that of an oxide of Al and Ti 1.5 eV too high. So a change in the barrier for electrons between insulators was no better than predicting none.", "caveats": ["By our own rule, a cell is partly crystallised if its cations' strongest Bragg peak is over half a perfect crystal's. Glassy ones have 0.15 to 0.4 of it, and some lie between.", "The hybrid's gaps of these glasses can miss those of real films by about 2 eV either way. Silica's is 9.9 eV against a measured 8.9 (Afanas'ev and Stesmans, 2000), and MgO's barriers on GaN are 2.3 eV for holes and 0.1 for electrons, against a measured 1.2 and 2.8 (Supardan and colleagues, 2019)."], "quench_ps": 13.8, "partly_crystallised": false, "strongest_bragg_peak_of_the_cations": 0.249, "barriers_ev": {"electrons": -0.208, "holes": 2.125}, "r2scan_gap_at_one_k_point_ev": 2.05, "largest_force_left_ev_angstrom": 0.067, "structure_from_learned_potential": {"lattice_angstrom": [[9.228, 5.328, 0.0], [-9.228, 5.328, 0.0], [0.0, 0.0, 43.343]], "sites_fractional": [["Si", 0.9976, 0.5023, 0.6333], ["Si", 0.1678, 0.8402, 0.6332], ["Si", 0.9994, 0.0025, 0.6317], ["Si", 0.1698, 0.341, 0.6326], ["Si", 0.3383, 0.6727, 0.633], ["Si", 0.3364, 0.172, 0.633], ["Si", 0.5018, 0.5039, 0.6327], ["Si", 0.6672, 0.8402, 0.6324], ["Si", 0.4994, 0.0033, 0.6325], ["Si", 0.6671, 0.3391, 0.6337], ["Si", 0.8363, 0.6704, 0.6326], ["Si", 0.837, 0.1715, 0.6326], ["C", 0.1677, 0.6706, 0.6198], ["C", 0.3343, 0.004, 0.6178], ["C", 0.1679, 0.1714, 0.619], ["C", 0.3357, 0.505, 0.6177], ["C", 0.5011, 0.8384, 0.6174], ["C", 0.5015, 0.3374, 0.618], ["C", 0.6693, 0.6721, 0.619], ["C", 0.8342, 0.0039, 0.6177], ["C", 0.6676, 0.1707, 0.6192], ["C", 0.8335, 0.5033, 0.6179], ["C", 0.0011, 0.8364, 0.6175], ["C", 0.0025, 0.3386, 0.6178], ["Si", 0.1667, 0.6672, 0.5751], ["Si", 0.3334, 0.0005, 0.5744], ["Si", 0.1669, 0.1676, 0.5747], ["Si", 0.3336, 0.5008, 0.5744], ["Si", 0.5, 0.8341, 0.5742], ["Si", 0.5003, 0.3339, 0.5745], ["Si", 0.6671, 0.6676, 0.5747], ["Si", 0.8333, 0.0005, 0.5742], ["Si", 0.6666, 0.1674, 0.5749], ["Si", 0.8332, 0.5004, 0.5745], ["Si", 0.0001, 0.8335, 0.5742], ["Si", 0.0005, 0.3344, 0.5744], ["C", 0.1667, 0.5, 0.5598], ["C", 0.3333, 0.8333, 0.5598], ["C", 0.1667, 1.0, 0.5598], ["C", 0.3333, 0.3333, 0.5598], ["C", 0.5, 0.6667, 0.5598], ["C", 0.5, 0.1667, 0.5598], ["C", 0.6667, 0.5, 0.5598], ["C", 0.8333, 0.8333, 0.5598], ["C", 0.6667, 1.0, 0.5598], ["C", 0.8333, 0.3333, 0.5598], ["C", 0.0, 0.6667, 0.5598], ["C", 0.0, 0.1667, 0.5598], ["Si", 0.1667, 0.5, 0.5161], ["Si", 0.3333, 0.8333, 0.5161], ["Si", 0.1667, 1.0, 0.5161], ["Si", 0.3333, 0.3333, 0.5161], ["Si", 0.5, 0.6667, 0.5161], ["Si", 0.5, 0.1667, 0.5161], ["Si", 0.6667, 0.5, 0.5161], ["Si", 0.8333, 0.8333, 0.5161], ["Si", 0.6667, 1.0, 0.5161], ["Si", 0.8333, 0.3333, 0.5161], ["Si", 0.0, 0.6667, 0.5161], ["Si", 0.0, 0.1667, 0.5161], ["C", 0.1667, 0.6667, 0.5015], ["C", 0.3333, 0.0, 0.5015], ["C", 0.1667, 0.1667, 0.5015], ["C", 0.3333, 0.5, 0.5015], ["C", 0.5, 0.8333, 0.5015], ["C", 0.5, 0.3333, 0.5015], ["C", 0.6667, 0.6667, 0.5015], ["C", 0.8333, 0.0, 0.5015], ["C", 0.6667, 0.1667, 0.5015], ["C", 0.8333, 0.5, 0.5015], ["C", 0.0, 0.8333, 0.5015], ["C", 0.0, 0.3333, 0.5015], ["Si", 0.1667, 0.6667, 0.458], ["Si", 0.3333, 0.0, 0.458], ["Si", 0.1667, 0.1667, 0.458], ["Si", 0.3333, 0.5, 0.458], ["Si", 0.5, 0.8333, 0.458], ["Si", 0.5, 0.3333, 0.458], ["Si", 0.6667, 0.6667, 0.458], ["Si", 0.8333, 0.0, 0.458], ["Si", 0.6667, 0.1667, 0.458], ["Si", 0.8333, 0.5, 0.458], ["Si", 0.0, 0.8333, 0.458], ["Si", 0.0, 0.3333, 0.458], ["C", 1.0, 0.5, 0.4436], ["C", 0.1667, 0.8333, 0.4436], ["C", 0.0, 0.0, 0.4436], ["C", 0.1667, 0.3333, 0.4436], ["C", 0.3333, 0.6667, 0.4436], ["C", 0.3333, 0.1667, 0.4436], ["C", 0.5, 0.5, 0.4436], ["C", 0.6667, 0.8333, 0.4436], ["C", 0.5, 1.0, 0.4436], ["C", 0.6667, 0.3333, 0.4436], ["C", 0.8333, 0.6667, 0.4436], ["C", 0.8333, 0.1667, 0.4436], ["Si", 1.0, 0.5, 0.3999], ["Si", 0.1667, 0.8333, 0.3999], ["Si", 0.0, 0.0, 0.3999], ["Si", 0.1667, 0.3333, 0.3999], ["Si", 0.3333, 0.6667, 0.3999], ["Si", 0.3333, 0.1667, 0.3999], ["Si", 0.5, 0.5, 0.3999], ["Si", 0.6667, 0.8333, 0.3999], ["Si", 0.5, 1.0, 0.3999], ["Si", 0.6667, 0.3333, 0.3999], ["Si", 0.8333, 0.6667, 0.3999], ["Si", 0.8333, 0.1667, 0.3999], ["C", 0.1667, 0.6667, 0.3853], ["C", 0.3333, 0.0, 0.3853], ["C", 0.1667, 0.1667, 0.3853], ["C", 0.3333, 0.5, 0.3853], ["C", 0.5, 0.8333, 0.3853], ["C", 0.5, 0.3333, 0.3853], ["C", 0.6667, 0.6667, 0.3853], ["C", 0.8333, 0.0, 0.3853], ["C", 0.6667, 0.1667, 0.3853], ["C", 0.8333, 0.5, 0.3853], ["C", 0.0, 0.8333, 0.3853], ["C", 0.0, 0.3333, 0.3853], ["H", 0.1667, 0.6667, 0.3607], ["H", 0.3333, 0.0, 0.3607], ["H", 0.1667, 0.1667, 0.3607], ["H", 0.3333, 0.5, 0.3607], ["H", 0.5, 0.8333, 0.3607], ["H", 0.5, 0.3333, 0.3607], ["H", 0.6667, 0.6667, 0.3607], ["H", 0.8333, 0.0, 0.3607], ["H", 0.6667, 0.1667, 0.3607], ["H", 0.8333, 0.5, 0.3607], ["H", 0.0, 0.8333, 0.3607], ["H", 0.0, 0.3333, 0.3607], ["Si", 0.9983, 0.4978, 0.9995], ["Si", 0.1666, 0.8364, 0.0022], ["Si", 0.9974, 0.9973, 0.0004], ["Si", 0.1673, 0.3331, 0.9993], ["Si", 0.3336, 0.6701, 0.9996], ["Si", 0.3341, 0.171, 0.9992], ["Si", 0.4984, 0.5016, 0.9984], ["Si", 0.6635, 0.8323, 0.0015], ["Si", 0.4994, 0.0009, 0.9991], ["Si", 0.6706, 0.3323, 0.9981], ["Si", 0.833, 0.6645, 0.0001], ["Si", 0.8325, 0.165, 0.0014], ["C", 0.1659, 0.6671, 0.0138], ["C", 0.3345, 0.0035, 0.0142], ["C", 0.165, 0.1652, 0.0141], ["C", 0.3332, 0.5021, 0.0139], ["C", 0.4987, 0.8348, 0.0148], ["C", 0.5029, 0.3363, 0.0128], ["C", 0.6657, 0.6656, 0.0138], ["C", 0.8321, 0.9982, 0.0149], ["C", 0.6654, 0.1652, 0.0144], ["C", 0.8331, 0.4995, 0.0144], ["C", 0.9983, 0.8324, 0.0151], ["C", 0.0005, 0.3326, 0.0144], ["Si", 0.1664, 0.6663, 0.0579], ["Si", 0.334, 0.0012, 0.058], ["Si", 0.1664, 0.1664, 0.0578], ["Si", 0.3334, 0.5004, 0.0577], ["Si", 0.4997, 0.8338, 0.0582], ["Si", 0.5008, 0.3342, 0.0572], ["Si", 0.6661, 0.6658, 0.0579], ["Si", 0.8333, 0.9998, 0.0584], ["Si", 0.6661, 0.1664, 0.0579], ["Si", 0.833, 0.4996, 0.0578], ["Si", 0.9996, 0.8331, 0.0585], ["Si", 0.0003, 0.3333, 0.058], ["C", 0.1667, 0.5, 0.0725], ["C", 0.3333, 0.8333, 0.0725], ["C", 0.1667, 1.0, 0.0725], ["C", 0.3333, 0.3333, 0.0725], ["C", 0.5, 0.6667, 0.0725], ["C", 0.5, 0.1667, 0.0725], ["C", 0.6667, 0.5, 0.0725], ["C", 0.8333, 0.8333, 0.0725], ["C", 0.6667, 1.0, 0.0725], ["C", 0.8333, 0.3333, 0.0725], ["C", 0.0, 0.6667, 0.0725], ["C", 0.0, 0.1667, 0.0725], ["Si", 0.1667, 0.5, 0.1162], ["Si", 0.3333, 0.8333, 0.1162], ["Si", 0.1667, 1.0, 0.1162], ["Si", 0.3333, 0.3333, 0.1162], ["Si", 0.5, 0.6667, 0.1162], ["Si", 0.5, 0.1667, 0.1162], ["Si", 0.6667, 0.5, 0.1162], ["Si", 0.8333, 0.8333, 0.1162], ["Si", 0.6667, 1.0, 0.1162], ["Si", 0.8333, 0.3333, 0.1162], ["Si", 0.0, 0.6667, 0.1162], ["Si", 0.0, 0.1667, 0.1162], ["C", 0.1667, 0.6667, 0.1307], ["C", 0.3333, 0.0, 0.1307], ["C", 0.1667, 0.1667, 0.1307], ["C", 0.3333, 0.5, 0.1307], ["C", 0.5, 0.8333, 0.1307], ["C", 0.5, 0.3333, 0.1307], ["C", 0.6667, 0.6667, 0.1307], ["C", 0.8333, 0.0, 0.1307], ["C", 0.6667, 0.1667, 0.1307], ["C", 0.8333, 0.5, 0.1307], ["C", 0.0, 0.8333, 0.1307], ["C", 0.0, 0.3333, 0.1307], ["Si", 0.1667, 0.6667, 0.1743], ["Si", 0.3333, 0.0, 0.1743], ["Si", 0.1667, 0.1667, 0.1743], ["Si", 0.3333, 0.5, 0.1743], ["Si", 0.5, 0.8333, 0.1743], ["Si", 0.5, 0.3333, 0.1743], ["Si", 0.6667, 0.6667, 0.1743], ["Si", 0.8333, 0.0, 0.1743], ["Si", 0.6667, 0.1667, 0.1743], ["Si", 0.8333, 0.5, 0.1743], ["Si", 0.0, 0.8333, 0.1743], ["Si", 0.0, 0.3333, 0.1743], ["C", 1.0, 0.5, 0.1887], ["C", 0.1667, 0.8333, 0.1887], ["C", 0.0, 0.0, 0.1887], ["C", 0.1667, 0.3333, 0.1887], ["C", 0.3333, 0.6667, 0.1887], ["C", 0.3333, 0.1667, 0.1887], ["C", 0.5, 0.5, 0.1887], ["C", 0.6667, 0.8333, 0.1887], ["C", 0.5, 1.0, 0.1887], ["C", 0.6667, 0.3333, 0.1887], ["C", 0.8333, 0.6667, 0.1887], ["C", 0.8333, 0.1667, 0.1887], ["Si", 1.0, 0.5, 0.2324], ["Si", 0.1667, 0.8333, 0.2324], ["Si", 0.0, 0.0, 0.2324], ["Si", 0.1667, 0.3333, 0.2324], ["Si", 0.3333, 0.6667, 0.2324], ["Si", 0.3333, 0.1667, 0.2324], ["Si", 0.5, 0.5, 0.2324], ["Si", 0.6667, 0.8333, 0.2324], ["Si", 0.5, 1.0, 0.2324], ["Si", 0.6667, 0.3333, 0.2324], ["Si", 0.8333, 0.6667, 0.2324], ["Si", 0.8333, 0.1667, 0.2324], ["C", 0.1667, 0.6667, 0.2469], ["C", 0.3333, 0.0, 0.2469], ["C", 0.1667, 0.1667, 0.2469], ["C", 0.3333, 0.5, 0.2469], ["C", 0.5, 0.8333, 0.2469], ["C", 0.5, 0.3333, 0.2469], ["C", 0.6667, 0.6667, 0.2469], ["C", 0.8333, 0.0, 0.2469], ["C", 0.6667, 0.1667, 0.2469], ["C", 0.8333, 0.5, 0.2469], ["C", 0.0, 0.8333, 0.2469], ["C", 0.0, 0.3333, 0.2469], ["H", 0.1667, 0.6667, 0.2716], ["H", 0.3333, 0.0, 0.2716], ["H", 0.1667, 0.1667, 0.2716], ["H", 0.3333, 0.5, 0.2716], ["H", 0.5, 0.8333, 0.2716], ["H", 0.5, 0.3333, 0.2716], ["H", 0.6667, 0.6667, 0.2716], ["H", 0.8333, 0.0, 0.2716], ["H", 0.6667, 0.1667, 0.2716], ["H", 0.8333, 0.5, 0.2716], ["H", 0.0, 0.8333, 0.2716], ["H", 0.0, 0.3333, 0.2716], ["O", 0.4996, 0.7036, 0.7235], ["O", 0.6543, 0.5872, 0.8721], ["Zr", 0.7808, 0.8258, 0.8655], ["O", 0.8316, 0.156, 0.9633], ["Zr", 0.851, 0.3292, 0.9329], ["O", 0.8506, 0.6733, 0.671], ["O", 0.1661, 0.8483, 0.9636], ["O", 0.716, 0.9128, 0.7745], ["O", 0.8492, 0.1475, 0.906], ["O", 0.1756, 0.5157, 0.7228], ["O", 0.4516, 0.313, 0.9016], ["O", 0.7536, 0.4329, 0.8319], ["Zr", 0.3645, 0.0529, 0.7837], ["O", 0.4887, 0.233, 0.8496], ["O", 0.4355, 0.1157, 0.7425], ["Zr", 0.0519, 0.7905, 0.8183], ["O", 0.372, 0.3952, 0.7336], ["Nb", 0.7389, 0.4251, 0.7868], ["O", 0.9573, 0.1797, 0.7332], ["Nb", 0.161, 0.5243, 0.8093], ["O", 0.9605, 0.908, 0.7941], ["O", 0.9274, 0.7747, 0.8531], ["O", 0.343, 0.4911, 0.9092], ["O", 0.3603, 0.6817, 0.6705], ["O", 0.211, 0.9973, 0.8312], ["O", 0.2173, 0.3879, 0.7969], ["O", 0.7209, 0.5189, 0.7467], ["O", 0.8551, 0.1805, 0.6697], ["O", 0.1004, 0.4237, 0.8493], ["Nb", 0.642, 0.4083, 0.869], ["O", 0.357, 0.7459, 0.9021], ["O", 0.0344, 0.5252, 0.7813], ["O", 0.3366, 0.1906, 0.9616], ["O", 0.5673, 0.6305, 0.7851], ["O", 0.1601, 0.1887, 0.9061], ["Nb", 0.8074, 0.1289, 0.7597], ["O", 0.1938, 0.2309, 0.8484], ["O", 0.0026, 0.6802, 0.7206], ["O", 0.3448, 0.1699, 0.6704], ["Zr", 0.814, 0.9824, 0.9337], ["Zr", 0.3444, 0.033, 0.7017], ["O", 0.6932, 0.3254, 0.9613], ["Zr", 0.4801, 0.6728, 0.9297], ["Zr", 0.0785, 0.1185, 0.8094], ["O", 0.6129, 0.8152, 0.837], ["Zr", 0.1665, 0.685, 0.7424], ["O", 0.1762, 0.3599, 0.671], ["O", 0.6522, 0.016, 0.7275], ["O", 0.8667, 0.6411, 0.793], ["O", 0.2612, 0.176, 0.7838], ["Zr", 0.3998, 0.405, 0.7764], ["O", 0.342, 0.8399, 0.7201], ["Nb", 0.9942, 0.8566, 0.6988], ["O", 0.9899, 0.9861, 0.6695], ["O", 0.2794, 0.9936, 0.9036], ["O", 0.4868, 0.9945, 0.6711], ["O", 0.652, 0.8271, 0.9048], ["O", 0.9794, 0.4896, 0.6712], ["O", 0.6555, 0.8301, 0.9633], ["O", 0.1511, 0.9793, 0.7222], ["O", 0.4958, 0.5051, 0.6701], ["O", 0.912, 0.8934, 0.9066], ["Zr", 0.9942, 0.8031, 0.9335], ["O", 0.539, 0.3331, 0.7902], ["O", 0.1832, 0.3317, 0.962], ["Nb", 0.3197, 0.3205, 0.9316], ["O", 0.3346, 0.6744, 0.7919], ["O", 0.5008, 0.9678, 0.7985], ["O", 0.0874, 0.7073, 0.9097], ["O", 0.8424, 0.8201, 0.7259], ["O", 0.0412, 0.4127, 0.9053], ["Zr", 0.2988, 0.138, 0.87], ["O", 0.8442, 0.6714, 0.9619], ["Zr", 0.1576, 0.5997, 0.8837], ["O", 0.6588, 0.8571, 0.6701], ["O", 0.8522, 0.3596, 0.7241], ["O", 0.9197, 0.0456, 0.8527], ["O", 0.7485, 0.258, 0.778], ["O", 0.9796, 0.977, 0.9622], ["Zr", 0.9939, 0.3307, 0.6991], ["O", 0.9289, 0.1643, 0.794], ["O", 0.487, 0.5095, 0.9599], ["O", 0.4844, 0.9922, 0.9611], ["Zr", 0.8037, 0.4928, 0.7037], ["O", 0.7601, 0.3901, 0.8978], ["O", 0.2016, 0.8456, 0.778], ["Nb", 0.5422, 0.8174, 0.799], ["O", 0.1497, 0.6755, 0.8394], ["Zr", 0.3234, 0.8771, 0.931], ["O", 0.9903, 0.4833, 0.9622], ["Zr", 0.035, 0.2363, 0.8769], ["O", 0.3442, 0.6916, 0.9616], ["O", 0.6716, 0.3563, 0.6712], ["Zr", 0.78, 0.7442, 0.7681], ["O", 0.1655, 0.8595, 0.671], ["Zr", 0.3578, 0.515, 0.6998], ["Nb", 0.5345, 0.8651, 0.7012]]}, "structure_after_r2scan": {"lattice_angstrom": [[9.228, 5.328, 0.0], [-9.228, 5.328, 0.0], [0.0, 0.0, 43.343]], "sites_fractional": [["Si", 0.9964, 0.4992, 0.6331], ["Si", 0.1665, 0.8369, 0.6329], ["Si", 0.9977, 0.999, 0.6317], ["Si", 0.1678, 0.337, 0.6323], ["Si", 0.3371, 0.6687, 0.633], ["Si", 0.3356, 0.1684, 0.6329], ["Si", 0.5001, 0.5003, 0.6324], ["Si", 0.6659, 0.8367, 0.6322], ["Si", 0.4984, 0.9995, 0.6325], ["Si", 0.6663, 0.3364, 0.6333], ["Si", 0.8355, 0.6676, 0.6322], ["Si", 0.8352, 0.1683, 0.6323], ["C", 0.1669, 0.6679, 0.62], ["C", 0.3335, 0.001, 0.6179], ["C", 0.1667, 0.168, 0.6192], ["C", 0.3341, 0.5015, 0.6177], ["C", 0.4999, 0.8351, 0.6174], ["C", 0.5003, 0.3344, 0.6179], ["C", 0.668, 0.6691, 0.619], ["C", 0.8331, 0.0011, 0.6177], ["C", 0.6662, 0.1678, 0.6192], ["C", 0.8327, 0.5009, 0.6177], ["C", 0.0002, 0.834, 0.6174], ["C", 0.0011, 0.3356, 0.6177], ["Si", 0.1667, 0.6667, 0.5751], ["Si", 0.3334, 0.0, 0.5744], ["Si", 0.1667, 0.167, 0.5747], ["Si", 0.3332, 0.5002, 0.5743], ["Si", 0.4998, 0.8336, 0.5742], ["Si", 0.5, 0.3333, 0.5745], ["Si", 0.667, 0.667, 0.5747], ["Si", 0.8331, 0.0, 0.5742], ["Si", 0.6663, 0.1668, 0.5748], ["Si", 0.8331, 0.5, 0.5743], ["Si", 1.0, 0.8331, 0.5741], ["Si", 0.0003, 0.3339, 0.5743], ["C", 0.1667, 0.5, 0.5598], ["C", 0.3333, 0.8333, 0.5598], ["C", 0.1667, 1.0, 0.5598], ["C", 0.3333, 0.3333, 0.5598], ["C", 0.5, 0.6667, 0.5598], ["C", 0.5, 0.1667, 0.5598], ["C", 0.6667, 0.5, 0.5598], ["C", 0.8333, 0.8333, 0.5598], ["C", 0.6667, 1.0, 0.5598], ["C", 0.8333, 0.3333, 0.5598], ["C", 0.0, 0.6667, 0.5598], ["C", 0.0, 0.1667, 0.5598], ["Si", 0.1667, 0.5, 0.5161], ["Si", 0.3333, 0.8333, 0.5161], ["Si", 0.1667, 1.0, 0.5161], ["Si", 0.3333, 0.3333, 0.5161], ["Si", 0.5, 0.6667, 0.5161], ["Si", 0.5, 0.1667, 0.5161], ["Si", 0.6667, 0.5, 0.5161], ["Si", 0.8333, 0.8333, 0.5161], ["Si", 0.6667, 1.0, 0.5161], ["Si", 0.8333, 0.3333, 0.5161], ["Si", 0.0, 0.6667, 0.5161], ["Si", 0.0, 0.1667, 0.5161], ["C", 0.1667, 0.6667, 0.5015], ["C", 0.3333, 0.0, 0.5015], ["C", 0.1667, 0.1667, 0.5015], ["C", 0.3333, 0.5, 0.5015], ["C", 0.5, 0.8333, 0.5015], ["C", 0.5, 0.3333, 0.5015], ["C", 0.6667, 0.6667, 0.5015], ["C", 0.8333, 0.0, 0.5015], ["C", 0.6667, 0.1667, 0.5015], ["C", 0.8333, 0.5, 0.5015], ["C", 0.0, 0.8333, 0.5015], ["C", 0.0, 0.3333, 0.5015], ["Si", 0.1667, 0.6667, 0.458], ["Si", 0.3333, 0.0, 0.458], ["Si", 0.1667, 0.1667, 0.458], ["Si", 0.3333, 0.5, 0.458], ["Si", 0.5, 0.8333, 0.458], ["Si", 0.5, 0.3333, 0.458], ["Si", 0.6667, 0.6667, 0.458], ["Si", 0.8333, 0.0, 0.458], ["Si", 0.6667, 0.1667, 0.458], ["Si", 0.8333, 0.5, 0.458], ["Si", 0.0, 0.8333, 0.458], ["Si", 0.0, 0.3333, 0.458], ["C", 1.0, 0.5, 0.4436], ["C", 0.1667, 0.8333, 0.4436], ["C", 0.0, 0.0, 0.4436], ["C", 0.1667, 0.3333, 0.4436], ["C", 0.3333, 0.6667, 0.4436], ["C", 0.3333, 0.1667, 0.4436], ["C", 0.5, 0.5, 0.4436], ["C", 0.6667, 0.8333, 0.4436], ["C", 0.5, 1.0, 0.4436], ["C", 0.6667, 0.3333, 0.4436], ["C", 0.8333, 0.6667, 0.4436], ["C", 0.8333, 0.1667, 0.4436], ["Si", 1.0, 0.5, 0.3999], ["Si", 0.1667, 0.8333, 0.3999], ["Si", 0.0, 0.0, 0.3999], ["Si", 0.1667, 0.3333, 0.3999], ["Si", 0.3333, 0.6667, 0.3999], ["Si", 0.3333, 0.1667, 0.3999], ["Si", 0.5, 0.5, 0.3999], ["Si", 0.6667, 0.8333, 0.3999], ["Si", 0.5, 1.0, 0.3999], ["Si", 0.6667, 0.3333, 0.3999], ["Si", 0.8333, 0.6667, 0.3999], ["Si", 0.8333, 0.1667, 0.3999], ["C", 0.1667, 0.6667, 0.3853], ["C", 0.3333, 0.0, 0.3853], ["C", 0.1667, 0.1667, 0.3853], ["C", 0.3333, 0.5, 0.3853], ["C", 0.5, 0.8333, 0.3853], ["C", 0.5, 0.3333, 0.3853], ["C", 0.6667, 0.6667, 0.3853], ["C", 0.8333, 0.0, 0.3853], ["C", 0.6667, 0.1667, 0.3853], ["C", 0.8333, 0.5, 0.3853], ["C", 0.0, 0.8333, 0.3853], ["C", 0.0, 0.3333, 0.3853], ["H", 0.1667, 0.6667, 0.3607], ["H", 0.3333, 0.0, 0.3607], ["H", 0.1667, 0.1667, 0.3607], ["H", 0.3333, 0.5, 0.3607], ["H", 0.5, 0.8333, 0.3607], ["H", 0.5, 0.3333, 0.3607], ["H", 0.6667, 0.6667, 0.3607], ["H", 0.8333, 0.0, 0.3607], ["H", 0.6667, 0.1667, 0.3607], ["H", 0.8333, 0.5, 0.3607], ["H", 0.0, 0.8333, 0.3607], ["H", 0.0, 0.3333, 0.3607], ["Si", 0.9971, 0.4945, 0.9992], ["Si", 0.166, 0.8334, 0.0023], ["Si", 0.998, 0.9952, 0.0001], ["Si", 0.1661, 0.3313, 0.9996], ["Si", 0.333, 0.6685, 0.9997], ["Si", 0.3328, 0.1686, 0.9993], ["Si", 0.4977, 0.4988, 0.9981], ["Si", 0.6628, 0.8304, 0.0013], ["Si", 0.4993, 0.9996, 0.9994], ["Si", 0.6706, 0.3304, 0.998], ["Si", 0.8353, 0.664, 0.9991], ["Si", 0.8321, 0.1617, 0.0012], ["C", 0.1649, 0.6642, 0.0138], ["C", 0.3339, 0.0019, 0.0142], ["C", 0.1647, 0.1639, 0.0141], ["C", 0.333, 0.5005, 0.0136], ["C", 0.4985, 0.8332, 0.0148], ["C", 0.5023, 0.3341, 0.0125], ["C", 0.6662, 0.6637, 0.013], ["C", 0.832, 0.9957, 0.0148], ["C", 0.6657, 0.1637, 0.0144], ["C", 0.833, 0.4983, 0.014], ["C", 0.9987, 0.8309, 0.015], ["C", 0.9996, 0.3302, 0.0143], ["Si", 0.166, 0.6655, 0.0579], ["Si", 0.3338, 0.001, 0.058], ["Si", 0.1661, 0.1659, 0.0578], ["Si", 0.3334, 0.5002, 0.0576], ["Si", 0.4997, 0.8335, 0.0582], ["Si", 0.5009, 0.3339, 0.0571], ["Si", 0.6664, 0.6653, 0.0575], ["Si", 0.8331, 0.9993, 0.0583], ["Si", 0.6662, 0.1661, 0.0579], ["Si", 0.8331, 0.4996, 0.0576], ["Si", 0.9994, 0.8327, 0.0583], ["Si", 0.0, 0.3328, 0.0579], ["C", 0.1667, 0.5, 0.0725], ["C", 0.3333, 0.8333, 0.0725], ["C", 0.1667, 1.0, 0.0725], ["C", 0.3333, 0.3333, 0.0725], ["C", 0.5, 0.6667, 0.0725], ["C", 0.5, 0.1667, 0.0725], ["C", 0.6667, 0.5, 0.0725], ["C", 0.8333, 0.8333, 0.0725], ["C", 0.6667, 1.0, 0.0725], ["C", 0.8333, 0.3333, 0.0725], ["C", 0.0, 0.6667, 0.0725], ["C", 0.0, 0.1667, 0.0725], ["Si", 0.1667, 0.5, 0.1162], ["Si", 0.3333, 0.8333, 0.1162], ["Si", 0.1667, 1.0, 0.1162], ["Si", 0.3333, 0.3333, 0.1162], ["Si", 0.5, 0.6667, 0.1162], ["Si", 0.5, 0.1667, 0.1162], ["Si", 0.6667, 0.5, 0.1162], ["Si", 0.8333, 0.8333, 0.1162], ["Si", 0.6667, 1.0, 0.1162], ["Si", 0.8333, 0.3333, 0.1162], ["Si", 0.0, 0.6667, 0.1162], ["Si", 0.0, 0.1667, 0.1162], ["C", 0.1667, 0.6667, 0.1307], ["C", 0.3333, 0.0, 0.1307], ["C", 0.1667, 0.1667, 0.1307], ["C", 0.3333, 0.5, 0.1307], ["C", 0.5, 0.8333, 0.1307], ["C", 0.5, 0.3333, 0.1307], ["C", 0.6667, 0.6667, 0.1307], ["C", 0.8333, 0.0, 0.1307], ["C", 0.6667, 0.1667, 0.1307], ["C", 0.8333, 0.5, 0.1307], ["C", 0.0, 0.8333, 0.1307], ["C", 0.0, 0.3333, 0.1307], ["Si", 0.1667, 0.6667, 0.1743], ["Si", 0.3333, 0.0, 0.1743], ["Si", 0.1667, 0.1667, 0.1743], ["Si", 0.3333, 0.5, 0.1743], ["Si", 0.5, 0.8333, 0.1743], ["Si", 0.5, 0.3333, 0.1743], ["Si", 0.6667, 0.6667, 0.1743], ["Si", 0.8333, 0.0, 0.1743], ["Si", 0.6667, 0.1667, 0.1743], ["Si", 0.8333, 0.5, 0.1743], ["Si", 0.0, 0.8333, 0.1743], ["Si", 0.0, 0.3333, 0.1743], ["C", 1.0, 0.5, 0.1887], ["C", 0.1667, 0.8333, 0.1887], ["C", 0.0, 0.0, 0.1887], ["C", 0.1667, 0.3333, 0.1887], ["C", 0.3333, 0.6667, 0.1887], ["C", 0.3333, 0.1667, 0.1887], ["C", 0.5, 0.5, 0.1887], ["C", 0.6667, 0.8333, 0.1887], ["C", 0.5, 1.0, 0.1887], ["C", 0.6667, 0.3333, 0.1887], ["C", 0.8333, 0.6667, 0.1887], ["C", 0.8333, 0.1667, 0.1887], ["Si", 1.0, 0.5, 0.2324], ["Si", 0.1667, 0.8333, 0.2324], ["Si", 0.0, 0.0, 0.2324], ["Si", 0.1667, 0.3333, 0.2324], ["Si", 0.3333, 0.6667, 0.2324], ["Si", 0.3333, 0.1667, 0.2324], ["Si", 0.5, 0.5, 0.2324], ["Si", 0.6667, 0.8333, 0.2324], ["Si", 0.5, 1.0, 0.2324], ["Si", 0.6667, 0.3333, 0.2324], ["Si", 0.8333, 0.6667, 0.2324], ["Si", 0.8333, 0.1667, 0.2324], ["C", 0.1667, 0.6667, 0.2469], ["C", 0.3333, 0.0, 0.2469], ["C", 0.1667, 0.1667, 0.2469], ["C", 0.3333, 0.5, 0.2469], ["C", 0.5, 0.8333, 0.2469], ["C", 0.5, 0.3333, 0.2469], ["C", 0.6667, 0.6667, 0.2469], ["C", 0.8333, 0.0, 0.2469], ["C", 0.6667, 0.1667, 0.2469], ["C", 0.8333, 0.5, 0.2469], ["C", 0.0, 0.8333, 0.2469], ["C", 0.0, 0.3333, 0.2469], ["H", 0.1667, 0.6667, 0.2716], ["H", 0.3333, 0.0, 0.2716], ["H", 0.1667, 0.1667, 0.2716], ["H", 0.3333, 0.5, 0.2716], ["H", 0.5, 0.8333, 0.2716], ["H", 0.5, 0.3333, 0.2716], ["H", 0.6667, 0.6667, 0.2716], ["H", 0.8333, 0.0, 0.2716], ["H", 0.6667, 0.1667, 0.2716], ["H", 0.8333, 0.5, 0.2716], ["H", 0.0, 0.8333, 0.2716], ["H", 0.0, 0.3333, 0.2716], ["O", 0.4947, 0.6882, 0.7233], ["O", 0.6459, 0.5609, 0.869], ["Zr", 0.7817, 0.8006, 0.8659], ["O", 0.8312, 0.1482, 0.9631], ["Zr", 0.847, 0.3166, 0.9336], ["O", 0.8514, 0.6698, 0.6706], ["O", 0.1676, 0.8407, 0.964], ["O", 0.7186, 0.8854, 0.7741], ["O", 0.8393, 0.1249, 0.9054], ["O", 0.1732, 0.5034, 0.7226], ["O", 0.4382, 0.3017, 0.9012], ["O", 0.7443, 0.3975, 0.8317], ["Zr", 0.371, 0.0356, 0.7842], ["O", 0.4759, 0.203, 0.8508], ["O", 0.4327, 0.0949, 0.7427], ["Zr", 0.0538, 0.7604, 0.8206], ["O", 0.3706, 0.3778, 0.7328], ["Nb", 0.7427, 0.3995, 0.7873], ["O", 0.9483, 0.1645, 0.7317], ["Nb", 0.1695, 0.5061, 0.8104], ["O", 0.9573, 0.8734, 0.7958], ["O", 0.9284, 0.744, 0.8552], ["O", 0.3263, 0.4886, 0.9086], ["O", 0.3595, 0.6729, 0.6706], ["O", 0.2015, 0.9716, 0.833], ["O", 0.2334, 0.3805, 0.7966], ["O", 0.7162, 0.5021, 0.7478], ["O", 0.8507, 0.1754, 0.6695], ["O", 0.1077, 0.4035, 0.8499], ["Nb", 0.6303, 0.3805, 0.8687], ["O", 0.3763, 0.7536, 0.9027], ["O", 0.0436, 0.5101, 0.7825], ["O", 0.3317, 0.1871, 0.9614], ["O", 0.5673, 0.6069, 0.7855], ["O", 0.1506, 0.1799, 0.9072], ["Nb", 0.8063, 0.0991, 0.7602], ["O", 0.1854, 0.2048, 0.849], ["O", 0.0032, 0.6743, 0.7205], ["O", 0.3441, 0.1633, 0.6705], ["Zr", 0.8186, 0.9695, 0.9339], ["Zr", 0.3409, 0.0228, 0.7009], ["O", 0.6912, 0.3209, 0.9612], ["Zr", 0.482, 0.6668, 0.9299], ["Zr", 0.0777, 0.0823, 0.8104], ["O", 0.6152, 0.7954, 0.8377], ["Zr", 0.1639, 0.6723, 0.7422], ["O", 0.1715, 0.3526, 0.6708], ["O", 0.6491, 0.9961, 0.7281], ["O", 0.869, 0.6113, 0.794], ["O", 0.2624, 0.1542, 0.7848], ["Zr", 0.4054, 0.3824, 0.7755], ["O", 0.336, 0.826, 0.7192], ["Nb", 0.9925, 0.8513, 0.6989], ["O", 0.9858, 0.9794, 0.6696], ["O", 0.2487, 0.9699, 0.9069], ["O", 0.4841, 0.9853, 0.6711], ["O", 0.6586, 0.8024, 0.9049], ["O", 0.977, 0.4842, 0.6709], ["O", 0.6528, 0.8265, 0.963], ["O", 0.1499, 0.9754, 0.722], ["O", 0.493, 0.4979, 0.6699], ["O", 0.9176, 0.8825, 0.9062], ["Zr", 0.0079, 0.7936, 0.9311], ["O", 0.5412, 0.3025, 0.789], ["O", 0.1797, 0.3295, 0.962], ["Nb", 0.3099, 0.3124, 0.932], ["O", 0.3418, 0.663, 0.7943], ["O", 0.5153, 0.9554, 0.7973], ["O", 0.0997, 0.6848, 0.9114], ["O", 0.8393, 0.8009, 0.7265], ["O", 0.0282, 0.3899, 0.9043], ["Zr", 0.2862, 0.1158, 0.872], ["O", 0.8537, 0.6731, 0.961], ["Zr", 0.1759, 0.5769, 0.8862], ["O", 0.6567, 0.8495, 0.67], ["O", 0.8548, 0.3626, 0.724], ["O", 0.9143, 0.0181, 0.8522], ["O", 0.7601, 0.2372, 0.7778], ["O", 0.9829, 0.975, 0.962], ["Zr", 0.9879, 0.3234, 0.6989], ["O", 0.939, 0.1359, 0.7926], ["O", 0.4827, 0.5022, 0.9592], ["O", 0.4855, 0.9916, 0.9614], ["Zr", 0.8013, 0.4892, 0.703], ["O", 0.7442, 0.3613, 0.8979], ["O", 0.2053, 0.8278, 0.7791], ["Nb", 0.5472, 0.7989, 0.7997], ["O", 0.1599, 0.6558, 0.8421], ["Zr", 0.3267, 0.8678, 0.9323], ["O", 0.9878, 0.475, 0.9619], ["Zr", 0.0219, 0.2129, 0.8761], ["O", 0.3431, 0.689, 0.9614], ["O", 0.671, 0.3522, 0.6709], ["Zr", 0.7795, 0.7149, 0.7686], ["O", 0.163, 0.8545, 0.6709], ["Zr", 0.3533, 0.5002, 0.6998], ["Nb", 0.5289, 0.8497, 0.7009]]}, "definitions": "The barrier for holes is the channel's valence edge less the insulator's, and that for electrons is the insulator's conduction edge less the channel's. By our own rule, the glass's valence edge passes over one filled level for every 20 anions, which in oxides usually puts it 0.2 to 0.7 eV under the highest, and with nitrogen can put it further. Its conduction edge passes over up to as many empty levels that are spread over fewer than ten atoms.", "run_times": ["r²SCAN and HSE06 on the channel's crystal (8 atoms): 8 s on 16 vCPUs (Intel Xeon).", "melt, quench and vibrations of the glass with PET-MAD, 6 runs (104 atoms): 1,535 to 2,185 s each on 4 vCPUs (AMD EPYC).", "r²SCAN relaxation of the glass in the DFT code, 6 runs (104 atoms): 171 to 678 s each on 16 vCPUs (AMD EPYC, Intel Xeon).", "levels of the glass in the DFT code, once with HSE06 and twice with dielectric-dependent PBE0, 6 runs (104 atoms): 225 to 460 s each on 16 vCPUs (AMD EPYC, Intel Xeon).", "melt and quench of the insulator on the channel with PET-MAD, 10 runs (265 atoms): 949 to 1,619 s each on 16 vCPUs (AMD EPYC).", "r²SCAN relaxation of the stack in the DFT code, 10 runs (361 atoms): 207 to 441 s each on 16 vCPUs (AMD EPYC, Intel Xeon)."]}